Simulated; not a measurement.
{"formula": "Sc2CuAgSn2", "space_group": "P3m1", "property": "Mössbauer parameters", "of": {"nucleus": "119Sn"}, "method": {"name": "r²SCAN", "program": "dft", "known_error": "In our tests its isomer shifts missed 27 measured ones by 0.12 mm/s on average, and its splittings were typically a quarter off, and too large for tin(II)."}, "notes": ["The parameters are for atoms at rest. Velocities are for the γ ray of 23.87 keV. The splitting has the sign of eQVzz, for the excited level's tabulated quadrupole moment Q of −132 mb (Stone, IAEA, INDC(NDS)-0833, 2021). A site's number counts its element's sites in the structure's order.", "The isomer shift is against CaSnO₃ or SnO₂, from the density at the nucleus by a straight line that is fitted to the measured shifts of 27 sites. How well it ranks similar crystals hasn't been tested.", "Spin–orbit coupling is left out, which can move the gradients at and beside Sn. In our tests it moved some heavy elements' by next to nothing, and Bi's in Bi₂Se₃ by over half."], "values": {"sites": {"Sn1": {"isomer_shift_mm_per_s": 1.64, "quadrupole_splitting_mm_per_s": -0.48, "Vzz_1e21_V_per_m2": 5.73, "asymmetry": 0, "Vzz_axis": "along c (towards a neighbouring Cu)"}, "Sn2": {"isomer_shift_mm_per_s": 1.62, "quadrupole_splitting_mm_per_s": -0.57, "Vzz_1e21_V_per_m2": 6.92, "asymmetry": 0, "Vzz_axis": "along c (towards a neighbouring Ag)"}}, "mean_isomer_shift_mm_per_s": 1.63}, "structure": {"cell": {"a": 4.484, "c": 7.001}, "sites": [["Sc", "1a", 0, 0, 0], ["Sc", "1a", 0, 0, 0.4909], ["Cu", "1b", "1/3", "2/3", 0.1656], ["Ag", "1c", "2/3", "1/3", 0.666], ["Sn", "1b", "1/3", "2/3", 0.7808], ["Sn", "1c", "2/3", "1/3", 0.2597]], "relaxed_in": "r²SCAN", "starting_structure": "a calculated one from the Open Quantum Materials Database"}, "ground_state": {"method": "r²SCAN", "program": "dft", "energy_above_hull_meV_per_atom": 23, "magnetic_order": "none"}, "notes_on_the_results": {"notes": ["By Löwdin's projections, Sn1's valence shell holds 1.46 s and 3.55 p electrons, of which the p orbital along the axis of Vzz holds 1.13 electrons, and the two across it 1.21 each on average; Sn2's valence shell holds 1.46 s and 3.55 p electrons, of which the p orbital along the axis of Vzz holds 1.12 electrons, and the two across it 1.22 each on average. These counts move charge from anions to cations, so they compare only between sites with like neighbours, and to about 0.03 electron. In our tests an imbalance of under 0.2 electron followed the gradient poorly. In a few test crystals an s electron was worth about +3.6 mm/s of shift, and a p electron −0.4."]}, "run_times": {"this_property": ["r²SCAN single point with electric field gradients (6 atoms, 3,600 k-points): 22 s on 16 vCPUs (AMD EPYC).", "r²SCAN single point with electric field gradients (6 atoms, 1,728 k-points): 43 s on 4 vCPUs (AMD EPYC).", "r²SCAN single point (6 atoms, 847 k-points): 28 s on 4 vCPUs (AMD EPYC).", "Together these used 11 vCPU-minutes."]}}